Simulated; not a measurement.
{"formula": "NaO2", "space_group": "Pnnm", "property": "band gap", "method": {"name": "HSE06, without phonons or spin–orbit coupling", "program": "dft", "known_error": "We have no test on such magnets, and in our tests on 44 magnetic insulators of 3d metals HSE06 missed the measured gap by 0.7 eV on average."}, "notes": ["Whether the gap is direct is judged in the zone of the magnetic cell, which is twice as large as the crystal's primitive cell and folds its bands.", "The remaining notes are on the crystal's structure and ground state.", "r²SCAN can choose the wrong magnetic order, or give one to a crystal that really has none."], "values": {"band_gap_eV": 2.64, "gap_type": "indirect, but nearly direct", "least_direct_gap_eV": 2.66, "sizes_of_the_largest_moments_within_atomic_spheres_μB": {"O": 0.31}}, "structure": {"cell": {"a": 4.344, "b": 5.534, "c": 3.285}, "sites": [["Na", "2a", 0, 0, 0], ["O", "4g", 0.1119, 0.4177, 0]], "relaxed_in": "r²SCAN", "starting_structure": "a measured one from the Crystallography Open Database"}, "ground_state": {"method": "r²SCAN", "program": "dft", "energy_above_hull_meV_per_atom": 0, "band_gap_eV": 0.8, "magnetic_order": "antiferromagnetic"}, "run_times": {"this_property": ["HSE06 single point with band energies (12 atoms, 40 k-points, bands at 5 k-points, spin-polarised): 22 s on 16 vCPUs (AMD EPYC)."]}}